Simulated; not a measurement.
{"formula": "Ba5Sr4", "space_group": "I4/mmm", "property": "Bader charges", "method": {"name": "r²SCAN, with Bader's analysis of the density", "program": "our DFT code", "known_error": "In our tests on over 100 crystals, our DFT code's and VASP's mean charges of an element differed by 0.01 e in the median, and by about 0.3 e at most, in perchlorates, where our DFT code's match a calculation with all the electrons."}, "notes": ["Sites are numbered by element in the order of the structure's list, and are given only where an element's atoms differ by 0.05 e or more.", "A Bader charge is not an oxidation state: in a salt it's usually smaller, and in an alloy it also counts how the atoms share the space.", "Our own script averages the atoms' charges, and gives any maximum of the density on a bond between two like atoms of a non-metal or metalloid to those atoms."], "caution": "Some of these results are doubtful; see the notes after them.", "values": {"mean_charges_e": null}, "structure": {"cell": {"a": 14.831, "c": 5.094}, "sites": [["Ba", "2a", 0, 0, 0], ["Ba", "8h", 0.3325, 0.3325, 0], ["Sr", "8i", 0.3397, 0, 0]], "relaxed_in": "r²SCAN", "starting_structure": "a calculated one from the Alexandria database"}, "ground_state": {"method": "r²SCAN", "program": "our DFT code", "energy_above_hull_meV_per_atom": 2, "magnetic_order": "ferromagnetic", "kind_of_order_is_decided_in_this_method": false}, "notes_on_the_results": {"notes": ["A run for this analysis departs from the ground state's: the energy differs by over 25 meV per atom and a moment differs by 0.30 μB. So one of the two isn't converged, or they are in different states. For that reason its figures, which follow, don't count as the crystal's values.", "Bader charges, in e, as each element's mean: Ba +0.22 and Sr −0.27.", "Where an element's atoms differ, their charges by site are: Ba1 +0.00 and Ba2 +0.27.", "The atoms' regions have mean volumes, in Å³, of: Ba 59.0 and Sr 66.3.", "The remaining notes are on the crystal's structure and ground state.", "The magnetic order is undecided, since the runs disagree on how the lowest states rank. DFT often gives a metal weak moments that the real one lacks, so this one's may not be real."]}, "run_times": {"this_property": ["Our DFT code, r²SCAN single point with Bader charges (9 atoms, 160 k-points, spin-polarised): 50 s on 16 vCPUs (AMD EPYC)."]}}